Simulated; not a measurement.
{"formula": "K2LaYS4", "space_group": "P2/m", "property": "band gap", "method": {"name": "HSE06, without phonons or spin–orbit coupling, but for the values that name the coupling", "program": "dft", "known_error": "In our tests on 150 semiconductors to which it gave 1 to 4 eV, HSE06 missed the measured gap by 0.3 eV on average, and was up to about 1 eV too narrow in ionic ones."}, "notes": ["Coordinates of k are in the reciprocal axes of the conventional cell."], "structure": {"cell": {"a": 7.192, "b": 4.148, "c": 7.65, "beta": 108.21}, "sites": [["K", "1a", 0, 0, 0], ["K", "1e", 0.5, 0.5, 0], ["La", "1f", 0, 0.5, 0.5], ["Y", "1g", 0.5, 0, 0.5], ["S", "2m", 0.2485, 0, 0.7102], ["S", "2n", 0.2752, 0.5, 0.2941]], "relaxed_in": "r²SCAN+rVV10", "starting_structure": "a calculated one from the Alexandria database"}, "values": {"band_gap_eV": 3.32, "gap_type": "indirect, but nearly direct", "valence_top_at": "Γ", "conduction_bottom_at": "zone-boundary point k = (0.5, 0.5, −0.5)", "least_direct_gap_eV": 3.34, "least_direct_gap_at": "Γ", "band_gap_with_spin_orbit_eV": 3.29}, "ground_state": {"method": "r²SCAN+rVV10", "program": "dft", "energy_above_hull_meV_per_atom": 11, "band_gap_eV": 2.74, "magnetic_order": "none"}, "notes_on_the_results": {"notes": ["The gap with spin–orbit coupling is HSE06's, less the 0.03 eV that the coupling takes from the gap in r²SCAN on this structure."]}, "run_times": {"this_property": ["HSE06 single point with band energies (8 atoms, 50 k-points, bands at 7 k-points): 12 s on 16 vCPUs (Intel Xeon).", "r²SCAN single point, 2 runs (8 atoms): 10 s (48 k-points) and 15 s (168 k-points) on 4 vCPUs (Intel Xeon).", "r²SCAN single point with band energies, 2 runs (8 atoms, 48 k-points): 8 s (bands at 21 k-points) and 16 s (bands at 111 k-points) on 4 vCPUs (Intel Xeon).", "r²SCAN+SOC single point with band energies (8 atoms, 48 k-points, with a search for the band edges over many further k-points): 14 s on 16 vCPUs (Intel Xeon).", "Together these used 10 vCPU-minutes.", "Of these, the runs added for a study of the band edges with spin–orbit coupling (methods run: r²SCAN, r²SCAN+SOC) used 7.0 vCPU-minutes.", "A calculation may also rest on runs that weren't added for it."]}}